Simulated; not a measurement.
{"formula": "ZnTa2O6", "space_group": "P4_2/mnm", "property": "the electronic and static permittivities, Born charges and optical vibrations at Γ", "method": {"name": "the dielectric response, starting from the crystal as relaxed in revPBE", "program": "our DFT code", "run_in": "revPBE", "as_run": ["Our DFT code calculated the response to a field and the vibrations at Γ by perturbation theory in revPBE, for the relaxed crystal. The k-mesh may be coarse for the vibrations. It wasn't refined further, since a small error in their forces would change the static permittivity by under 4%."], "by_quantity": ["birefringence: revPBE, of the electrons alone, at long wavelengths; in size", "refractive index: revPBE, of the electrons alone, at long wavelengths"], "in_general": "Perturbation theory gives the electronic permittivity and, except in most magnets, the Born charges. Where it can't take the ground state's functional, another stands in. Harmonic vibrations give the ions' part. Against measurements, r²SCAN's electronic permittivity was typically 5% off (HSE06's 2%), at worst 31% high or 66% low, and the top frequency 3%. Across 120 crystals, r²SCAN's static permittivity was typically 4% off below 20, and 21% above. Our DFT code gives the electrons' response and force constants. A repeat uses VASP. Our own scripts take slopes where runs give only forces or Berry phases, impose symmetry and sum rules, find the modes, and apply Gonze and Lee's formulas.", "caveats": ["This is the trirutile form. The usual form is orthorhombic, so a measurement may be of that."]}, "notes": ["Our DFT code calculated the response to a field and the vibrations at Γ by perturbation theory in revPBE, for the relaxed crystal. The k-mesh may be coarse for the vibrations. It wasn't refined further, since a small error in their forces would change the static permittivity by under 4%."], "caution": "Some of these results are doubtful; see the notes after them.", "structure": {"cell": {"a": 4.829, "c": 9.284}, "sites": [["Zn", "2a", 0, 0, 0], ["Ta", "4e", 0, 0, 0.3314], ["O", "4f", 0.3136, 0.3136, 0], ["O", "8j", 0.2945, 0.2945, 0.321]], "relaxed_in": "revPBE", "starting_structure": "a calculated one from the Materials Cloud three-dimensional crystals database, as copied in the data set Massive Atomic Diversity"}, "values": {"electronic_permittivity": 5.52, "static_permittivity": 52.9, "refractive_index": 2.349, "birefringence": 0.077, "lowest_optical_vibration_at_Γ_in_cm⁻¹": -8, "highest_vibration_at_Γ_without_the_longitudinal_shift_in_cm⁻¹": 840, "highest_vibration_at_Γ_with_the_longitudinal_shift_in_cm⁻¹": 840}, "notes_on_the_results": {"notes": ["Electronic permittivity ε∞, with the ions held: 5.40 in the plane of a and b and 5.76 along c, with a mean of 5.52. Well below the gap and above the vibrations, the mean gives a refractive index of 2.349, and the birefringence is 0.077, with the higher index for a field along c.", "Born charges in e, as means over directions: Zn +2.71 (principal values +2.31, +2.88 and +2.95), Ta +7.37 (principal values +6.24, +7.85 and +8.01), O1 −2.72 (principal values −4.14, −2.80 and −1.22), O2 −3.00 (principal values −5.58, −2.10 and −1.32).", "Static permittivity, with the ions free and the cell held: 55.9 in the plane of a and b and 47.1 along c, with a mean of 52.9. Of the 47.4 that the ions add to the mean, 19.4 comes from the vibration at 187 cm⁻¹ (kinetic energy 63% O and 32% Ta), 8.66 from that at 242 cm⁻¹ (62% O and 29% Ta) and 7.81 from that at 127 cm⁻¹ (84% Zn and 11% O). No mean frequency of the polar vibrations is given, since the lowest vibration came out imaginary.", "Optical vibrations at Γ, without the longitudinal shift, run from 8i to 840 cm⁻¹, and number 51. The lowest one's kinetic energy is 100% Ta, and the highest one's 98% O. With the field that a long polar wave brings, the polar vibrations reach 832 cm⁻¹ at most, so the highest frequency is still the 840 of one that isn't polar.", "The lowest frequency is too near zero to tell whether the crystal would distort, since for such a vibration a real one under 20 cm⁻¹ can't be told from an imaginary one."], "on_the_method": {"caveats": ["No mean frequency of the polar vibrations is given, since the lowest vibration came out imaginary.", "The lowest frequency is too near zero to tell whether the crystal would distort, since for such a vibration a real one under 20 cm⁻¹ can't be told from an imaginary one."]}}, "run_times": {"this_calculation": ["Our DFT code, revPBE DFPT Γ-point phonons, permittivity and Born charges with their ground state (18 atoms, 64 k-points, 64-point k-mesh for the density and further k-points of its own for the field's response): 20 s on 16 vCPUs (AMD EPYC)."]}}